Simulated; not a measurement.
{"defect": "Al in place of Hf", "place": "11.1 Å from the electrode's outer plane at interface 1 and 1.1 Å from the boundary between the oxides, in the amorphous HfO₂", "stack": "amorphous HfO₂ and amorphous SiO₂ between TiN(001) electrodes with 1.7 more O per nm²", "series": ["Al in place of the oxide's cation, in a stack of amorphous HfO₂ and amorphous SiO₂ between TiN(001) electrodes with 1.7 more O per nm², by its depth", "Impurities in place of the oxide's cation beside the boundary between the oxides, in the film of interface 1, in a stack of amorphous HfO₂ and amorphous SiO₂ between TiN(001) electrodes with 1.7 more O per nm², by the element"], "model": "The clean cell has 311 atoms and an area of 116 Å², with sides of 10.8 and 10.8 Å. It repeats the electrode and the oxide with no vacuum, so it's a shorted capacitor with two interfaces, whose outer planes of metal are 23.0 Å apart. The amorphous HfO₂ lies at interface 1 and reaches 12.2 Å from it, and the amorphous SiO₂ at interface 2. The electrode is 5 atomic planes of rock-salt TiN(001). It has r²SCAN's lattice. The oxide has 2 O atoms beyond its formula for each interface. So thin a glass lies partly in layers along the electrodes. The clean stack has fields of its own, which a charged defect feels: its bands fall towards the boundary between the oxides from both sides, by about 1.2 eV through the SiO₂. The learned potential PET-MAD melted the oxide and cooled it over 19 ps to its bulk's density, with springs that kept the electrode whole, the silica fully bonded and the layers from mixing. r²SCAN took the lowest of 3 such stacks, tried 56 local disturbances on it (none of the last round lowered it by over 0.06 eV), and relaxed its atoms and period. It is one model, and a real interface has many structures. A barrier comes from a straight line through the oxide's inner potentials, extended towards the metal, though in a glass they can bend. ", "method": "Plane-wave PAW DFT, with waves that fade out about a cutoff of 510 eV and end at 561, a shifted 2×2×1 k-mesh and 0.2 eV of Gaussian smearing, extrapolated to none. The meta-GGA r²SCAN and the screened hybrid HSE06 each relaxed all the atoms, and the meta-GGA LAK is a single point on r²SCAN's structures. Each functional's last run had a search for lower electronic states, and a free spin unless a note says otherwise. A hybrid gives the oxide the widest gap of these, and is the least suited to the metal. The learned potential PET-MAD relaxed 11 starts at this site. r²SCAN relaxed 3 of the resulting forms, and then the lowest with its ions moved as for a higher and a lower charge. HSE06 began from r²SCAN's lowest, from any near rival of another charge, and with those moves if a level lay near the Fermi level. Before r²SCAN's lowest form was chosen, another learned potential relaxed 64 distortions of the best so far, which gave no new form to try. The lattice is the clean stack's. Every formation energy includes r²SCAN's step to a 4×4×1 mesh, which is +0.00 eV. The oxide's band edges are its bulk's in the same functional, lined up by the potential at its inner atoms. A glass's lie in the tails of its bands. The cell is neutral, so any charge on the defect comes from the electrodes, whose Fermi level sets it. Every value is for this cell's 8.6 × 10¹³ defects per cm², with no correction to a lone defect. Inside the oxide that density favours smaller charges, lowers a positive defect's levels and raises a negative one's. No value has vibrations or temperature.", "known_errors": "Against 10 measured barriers for electrons, in stacks with stoichiometric interfaces, HSE06 was 1.34 eV off on average (42% of their size), mostly too low. That failed our check, as it did no better between like cases than predicting no change. Against 8 measured barriers for electrons, in stacks with oxidised interfaces, HSE06 was 0.80 eV off on average (25% of their size), mostly too low. That failed our check, as it did no better between like cases than predicting no change. A defect's shift of the barrier had the measured sign in 9 of 9 cases in HSE06, as a median over sites, though 7 of those medians were under 0.1 eV. No formation energy or size of a shift was checked. Where this model's barriers differ from a real gate's, a defect inside the oxide can take another charge there, and its energy differs by about its charge times that. In r²SCAN, doubling the cell's area (at one k-point) lowered the formation energies of charged defects inside the oxide by 0.07 to 0.21 eV in HfO₂ (four cases, averaging 3.5% of their mean size) and by 0.4 to 0.5 eV in SiO₂ (three, 23%). It moved two in amorphous Al₂O₃ by −0.1 and +0.7 eV, the second of which had rebuilt the small cell's glass, and two at an interface by up to 0.06 eV. A harder search, from other random starts, agreed within 0.02 eV in 22 of 23 sampled cases, and lowered one O vacancy in a glass by 1.4 eV (23%). Both used only PET-MAD. Further starts from another learned potential lowered 5 of 50 cases by over 0.1 eV, by a median of 0.4 eV (19%) and up to 4.8, and the method says whether this case had those. No search annealed, so a lower form can still be missed, above all in a glass.", "notes": ["In HSE06 and r²SCAN the bonding also changed over 5 Å from the defect (9 bonds), which is particular to this model, and the bands' shifts include that dipole. Atoms there moved by up to 1.1 Å, so in another cell the energy could differ by half an eV or more.", "By a continuum model that is good to about a factor of two, with a charge of −1 its periodic copies raise the formation energy by roughly 0.1 eV, against a lone defect's between the same electrodes.", "So the bands' shifts may include about that much of the stack's own rearrangement."], "conventions": "A formation energy exchanges atoms with fcc Al and hcp Hf. A solid element has its r²SCAN structure and no spin, and a hybrid's energy for a metal is a doubtful zero. Edges and peaks count from the Fermi level, and the near atoms' places from the defect, with z rising through the oxide from interface 1 to 2. The barrier runs from the Fermi level to the oxide's conduction edge, and HSE06's is for its own relaxed stack. The bands' shift fades towards a far electrode because the two are shorted. A peak is one in the density of Kohn–Sham states on the oxide's atoms near the defect, between −5 and +2.8 eV, and isn't a charge transition level. An orbital of both spins that lay wholly on those atoms would count as two states. The defect's charge state counts from the clean site, and is inferred from the count of electrons, the spin and the electrode's gain of Bader electrons, where those agree. Other charge states are given if they were found within 0.7 eV in r²SCAN, or 0.35 in HSE06. The electrode's gain is a tenth to four fifths of the charge, since the oxide's polarisation offsets part of it, and its outer layer can take part.", "the_site_in_the_clean_stack_in_r²SCAN": [{"atom": "Hf215", "bonds_angstrom": ["O 1.95", "O 1.99", "O 2.01", "O 2.16", "O 2.18", "O 2.72"], "bader_charge": 2.71}], "formation_energy_eV": {"HSE06": 0.4, "LAK": 0.16, "r²SCAN": 0.44}, "inferred_charge_state": {"HSE06": "−1", "LAK": "−1", "r²SCAN": "−1"}, "agreement_of_the_functionals": {"formation_energy": "the same sign in all, with a spread of 0.28 eV, or 84% of its mean size"}, "relaxed_structure": {"HSE06": {"bonds_angstrom": {"Al312": {"O185": 1.74, "O197": 1.82, "O244": 1.93, "O139": 1.95, "O194": 1.97}}, "new_bonds_between_host_atoms_angstrom": {"O135–Hf190": 2.43, "Hf136–O194": 2.1, "Hf136–O197": 2.71, "Hf137–O178": 2.47, "O150–Hf220": 2.11, "O154–Hf218": 2.18, "Hf182–O288": 2.31, "Hf220–O247": 2.34}, "broken_bonds_angstrom": {"O134–Hf220": 3.35, "Hf136–O142": 3.19, "O144–Hf182": 3.07, "O167–Hf190": 3.02, "O184–Hf220": 3.56, "O203–Hf227": 3.17}, "largest_move_of_a_host_atom_angstrom": {"within 5 Å": 0.8, "beyond": 1.08}, "near_atoms_angstrom": {"Al312": [0.0, 0.0, 0.0], "O185": [0.55, -1.3, 1.02], "O197": [-0.82, -0.64, -1.5], "O244": [0.38, 1.86, 0.34], "O139": [-1.82, 0.17, 0.66], "O194": [1.65, -0.07, -1.07], "O221": [-1.78, 1.85, -1.51], "Hf147": [-2.79, -0.05, -1.26], "Si275": [1.56, 2.34, 1.35], "O234": [1.91, 1.09, 2.27], "Hf131": [0.47, -3.16, 0.6], "Hf136": [1.22, 0.11, -3.12], "Hf228": [3.2, -1.11, -0.33], "Hf159": [-0.17, 3.12, -1.42], "Si290": [-2.97, 0.95, 1.51], "O231": [-0.82, -3.32, -0.92], "O225": [2.05, -2.85, -0.74]}}, "r²SCAN": {"bonds_angstrom": {"Al312": {"O185": 1.74, "O197": 1.83, "O244": 1.92, "O139": 1.95, "O194": 1.97}}, "new_bonds_between_host_atoms_angstrom": {"O135–Hf190": 2.45, "Hf136–O197": 2.71, "Hf137–O178": 2.47, "O150–Hf220": 2.1, "O154–Hf218": 2.19, "Hf182–O288": 2.32, "Hf220–O247": 2.35}, "broken_bonds_angstrom": {"O134–Hf220": 3.34, "Hf136–O142": 3.21, "O144–Hf182": 3.06, "O167–Hf190": 2.97, "O184–Hf220": 3.54, "O203–Hf227": 3.17}, "largest_move_of_a_host_atom_angstrom": {"within 5 Å": 0.75, "beyond": 1.04}}}, "other_minima_without_the_electronic_search": {"HSE06": [{"eV_higher": 0.07, "bonded_to": "five O"}], "r²SCAN": [{"eV_higher": 0.06, "bonded_to": "five O"}]}, "electrons": {"HSE06": {"oxide_edges_nearest_the_defect_in_the_clean_stack_eV": {"valence": -4.43}, "those_edges_as_the_layer_of_defects_shifts_them_eV": {"valence": -4.32, "conduction": 1.23}, "peaks_that_it_adds_in_that_gap": "none found", "bader_electrons_gained_by_the_electrode": -0.42, "bader_charges": {"Al312": 2.59, "O185": -1.44, "O197": -1.49, "O244": -1.64, "O139": -1.61, "O194": -1.44}, "their_changes_from_the_clean_stack": {"O185": -0.16, "O197": -0.14, "O244": -0.07, "O139": -0.06, "O194": -0.12}, "spin_on_the_near_atoms_muB": 0.0, "shift_of_the_oxide's_bands_eV_by_distance_from_that_interface": {"5 Å": 0.24, "7 Å": 0.14, "11 Å": 0.13, "15 Å": 0.23, "19 Å": 0.08}}, "LAK": {"oxide_edges_nearest_the_defect_in_the_clean_stack_eV": {"valence": -3.8}, "those_edges_as_the_layer_of_defects_shifts_them_eV": {"valence": -3.6, "conduction": 0.98}, "peaks_that_it_adds_in_that_gap": "none found", "bader_electrons_gained_by_the_electrode": -0.42, "bader_charges": {"Al312": 2.6, "O185": -1.44, "O197": -1.49, "O244": -1.65, "O139": -1.63, "O194": -1.44}, "their_changes_from_the_clean_stack": {"O185": -0.15, "O197": -0.14, "O244": -0.08, "O139": -0.06, "O194": -0.1}, "spin_on_the_near_atoms_muB": 0.0, "shift_of_the_oxide's_bands_eV_by_distance_from_that_interface": {"5 Å": 0.26, "7 Å": 0.2, "11 Å": 0.23, "15 Å": 0.27, "19 Å": 0.1}}, "r²SCAN": {"oxide_edges_nearest_the_defect_in_the_clean_stack_eV": {"valence": -3.66}, "those_edges_as_the_layer_of_defects_shifts_them_eV": {"valence": -3.47, "conduction": 0.97}, "peaks_that_it_adds_in_that_gap": "none found", "bader_electrons_gained_by_the_electrode": -0.41, "bader_charges": {"Al312": 2.6, "O185": -1.43, "O197": -1.47, "O244": -1.64, "O139": -1.61, "O194": -1.42}, "their_changes_from_the_clean_stack": {"O185": -0.16, "O197": -0.15, "O244": -0.08, "O139": -0.07, "O194": -0.1}, "spin_on_the_near_atoms_muB": 0.0, "shift_of_the_oxide's_bands_eV_by_distance_from_that_interface": {"5 Å": 0.25, "7 Å": 0.19, "11 Å": 0.22, "15 Å": 0.27, "19 Å": 0.09}}}, "run_times": ["search of the defect's forms with the learned potential PET-MAD (311 atoms): 279 s on 16 vCPUs (AMD EPYC).", "relaxation with r²SCAN, 2 runs (311 atoms): 142 to 945 s each on 16 vCPUs (AMD EPYC, Intel Xeon).", "single point with r²SCAN, 5 runs (311 atoms): 435 to 1,295 s each on 32 vCPUs (AMD EPYC, Intel Xeon).", "relaxation with r²SCAN, 5 runs (311 atoms): 720 to 989 s each on 32 vCPUs (AMD EPYC, Intel Xeon).", "relaxations with a learned potential, and not DFT (311 atoms): 17 s on one shared H100.", "single point with HSE06 (311 atoms): 339 s on one H100.", "relaxation with HSE06 (311 atoms): 56 s on one H100.", "single point with HSE06, 3 runs (311 atoms): 262 to 278 s each on one H200.", "relaxation with HSE06, 3 runs (311 atoms): 62 to 88 s each on one H200.", "single point with LAK, 3 runs (311 atoms): 738 to 2,010 s each on 32 vCPUs (AMD EPYC, Intel Xeon)."]}